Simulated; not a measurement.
{"formula": "Ti5Ru4Rh", "space_group": "P4/mmm", "property": "optical response and colour of a metal", "method": {"name": "r²SCAN", "program": "dft", "known_error": "In our tests on 21 metals, its reflectance near 633 nm missed the measured one by 4 percentage points in the median, but by 19 to 28 in copper, TiN and AuAl₂, and in an earlier test by 38 in VN."}, "notes": ["The spectrum is that of independent particles, without local fields or spin–orbit coupling. The free electrons' damping isn't calculated, but taken as 0.1 eV. The transitions between bands are smeared by 0.1 eV, and their lifetimes, which would smooth peaks and dips, are left out.", "A reflectance is a flat surface's at normal incidence, and the colour is that of its mirror reflection in daylight. They and ε are means over polarisations. The film is free-standing and has that mean ε, and the sunlight is AM1.5G. The sphere is far smaller than the wavelength, and a value for a range is a mean over photon energy.", "The lowest plasmon is taken as the first energy at which ε₁ rises through zero with an ε₂ under 2, or under 5 if that zero is sharp. The strongest peak of energy loss can lie far higher. Over 8 eV ε₁ often grazes zero, so the plasmon can be many eV wide, and another zero could have counted. Its energy hasn't been tested against measurement."], "values": {"unscreened_plasma_energy_of_free_electrons_eV": 3.9, "least_unscreened_plasma_energy_over_polarisations_eV": 3.38, "polarisation_of_plasmon_and_onset": "across c", "lowest_plasmon_eV": 10.83, "interband_onset_eV": null, "reflectance_percent": {"450 nm": 61, "550 nm": 56, "633 nm": 56, "650 nm": 56}, "permittivity_at_633_nm": {"ε1": 19, "ε2": 32}, "interband_ε2": {"0.5 eV": 42, "0.75 eV": 29, "1 eV": 26, "1.25 eV": 20, "1.5 eV": 21, "2 eV": 32, "3 eV": 27, "5 eV": 14}, "colour_CIELAB": {"L*": 80, "a*": 1, "b*": -3, "C*": 4}, "sunlight_absorbed_by_an_opaque_piece_percent": 44, "daylight_through_a_10_nm_film_percent": 13, "width_of_hyperbolic_range_eV": 0.0, "absorption_of_a_small_sphere_in_water_um2_per_um3": {"400 to 700 nm": 7.0, "700 to 1350 nm": 3.7}, "mean_interband_ε2_from_800_to_2500_nm": 26}, "structure": {"cell": {"a": 3.075, "c": 15.295}, "sites": [["Ti", "1a", 0, 0, 0], ["Ti", "2g", 0, 0, 0.1992], ["Ti", "2g", 0, 0, 0.3979], ["Ru", "2h", 0.5, 0.5, 0.1001], ["Ru", "2h", 0.5, 0.5, 0.3009], ["Rh", "1d", 0.5, 0.5, 0.5]], "relaxed_in": "r²SCAN", "starting_structure": "a calculated one from the Alexandria database"}, "ground_state": {"method": "r²SCAN", "program": "dft", "energy_above_hull_meV_per_atom": 3, "magnetic_order": "none"}, "notes_on_the_results": {"notes": ["The free electrons' plasma energy is 3.90 eV (4.1 across c and 3.4 along c). The plasmon is given for light polarised across c, where the crystal conducts best. That polarisation's ε₁ first rises through zero at 0.81 eV, but with an ε₂ of 31 that is too damped to count as a plasmon. The lowest zero that is sharp, or has little loss, is the plasmon at 10.83 eV.", "Up to 8 eV, the mean ε₂ of the transitions between bands has a local peak of 36 at 2.6 eV. For light polarised across c, the ε₂ of the transitions between bands is already over 1 at 0.3 eV, the lowest energy that is looked at, so no onset is given. A clear window, in which it stays under 1 just above the plasmon, is looked for only where the plasmon lies under 5 eV.", "Between 0.5 and 5 eV, a small sphere of it in water absorbs with its most prominent peak at 1.16 eV, where its cross-section for each volume is 4.3 μm² per μm³ and ε is 8.3 + 21i for the polarisation that absorbs most. By 5 eV that cross-section has risen further, to 31. The sphere's plasmon needs ε₁ near −3.5 and a small ε₂."]}, "run_times": {"this_property": ["r²SCAN single point with independent-particle optics (10 atoms, 392 k-points, 167 bands, k·p interpolation between the k-points): 2.3 min on 4 vCPUs (AMD EPYC)."]}}